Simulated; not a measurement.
{"formula": "Na2FeO3", "space_group": "P-1", "property": "relaxed structure and formation energy", "method": {"name": "r²SCAN+U (U = 2.5 eV on Fe)", "program": "dft", "known_error": "On oxides and halides with a U in our tests, it missed measured formation enthalpies by 0.03 eV per atom and volumes by 1% on average. Its competing phases and elements may have used any of our builds. Put on one zero, their energies agreed within 0.13 meV per atom in nine of ten, but about one magnetic run in fifty ended in another state."}, "notes": ["A learned potential took the relaxation's first steps, and DFT finished it. No distortion of lower symmetry was looked for, except any that an order of spins or orbitals brings, so the crystal may be unstable against one.", "The hull is built from a list of measured and predicted phases of these elements, in the same method. Most of those were relaxed by a learned potential and then loosely by DFT, which in a few left the potential's cell as it was.", "The energies of the metals with a U, and of O₂, F₂ and Cl₂, each have a shift that is fitted to measured formation enthalpies.", "A label such as Na1 counts that element's sites, in the structure's order.", "The formation energy is relative to bcc Na, Fe's fitted energy and O₂'s fitted energy.", "The relaxed crystal is itself among the listed phases, one from the Materials Project.", "In our tests on oxides, the gap in r²SCAN with a U missed measured ones by 0.5 eV on average, and was about as often too wide as too narrow.", "r²SCAN+U can choose the wrong magnetic order, or give one to a crystal that really has none."], "caution": "Some of these results are doubtful; see the notes after them.", "structure": {"cell": {"a": 5.231, "b": 5.238, "c": 5.572, "alpha": 80.12, "beta": 72.07, "gamma": 63.28}, "sites": [["Na", "1a", 0, 0, 0], ["Na", "1f", 0.5, 0, 0.5], ["Na", "2i", 0.1589, 0.6849, 0.4923], ["Fe", "2i", 0.3291, 0.3337, 0.0013], ["O", "2i", 0.1058, 0.3564, 0.7935], ["O", "2i", 0.2807, 0.0345, 0.2081], ["O", "2i", 0.4524, 0.6169, 0.8013]], "relaxed_in": "r²SCAN+U (U = 2.5 eV on Fe)", "before_relaxation": {"source": "a calculated one from the Materials Project", "space_group": "P-1", "cell": {"a": 5.203, "b": 5.219, "c": 5.561, "alpha": 79.92, "beta": 72.09, "gamma": 63.48}, "sites": [["Na", "1a", 0, 0, 0], ["Na", "1f", 0.5, 0, 0.5], ["Na", "2i", 0.1605, 0.6847, 0.49], ["Fe", "2i", 0.3259, 0.3356, 0.0033], ["O", "2i", 0.1085, 0.3542, 0.7918], ["O", "2i", 0.2763, 0.0389, 0.2102], ["O", "2i", 0.4504, 0.6187, 0.8011]]}}, "values": {"formation_energy_eV_per_atom": -1.635, "energy_above_hull_meV_per_atom": 20, "band_gap_eV": 1.26, "gap_is_direct": false, "least_direct_gap_eV": 1.32, "density_g_per_cm3": 3.84, "volume_Å3_per_atom": 10.8, "magnetic_order": "antiferromagnetic", "kind_of_order_is_decided_in_this_method": true, "net_moment_μB_per_formula_unit": 0.0, "dimensions_of_bonding": 3, "is_polar": false, "nearest_neighbours_Å": {"Fe–O": 1.84, "Na–O": 2.2}, "neighbours": {"Na1": "6 O (2 at 2.21, 2 at 2.22 and 2 at 2.39 Å) [NaO₆ octahedron, angles 77 to 103°]", "Na2": "6 O (2 at 2.20, 2 at 2.43 and 2 at 2.44 Å) [NaO₆ octahedron, uneven bonds, angles 72 to 108°]", "Na3": "6 O at 2.24 to 2.52 Å [NaO₆ octahedron, uneven bonds, angles 70 to 103°]", "Fe": "6 O (4 at 1.84 to 1.93 and 2 at 2.20 to 2.24 Å) [FeO₆ octahedron, uneven bonds, angles 78 to 97°]", "O1 and O2": "2 Fe (1 at 1.84 to 1.85 and 1 at 2.20 to 2.24 Å) and 4 Na at 2.20 to 2.50 Å", "O3": "2 Fe at 1.93 Å (102° apart) and 4 Na at 2.29 to 2.52 Å"}, "shortest_distances_of_other_pairs_Å": {"Na–Na": 2.94, "Na–Fe": 2.96, "Fe–Fe": 3.0}, "lowest_mixture_of_other_formulas": [{"formula": "Na3FeO4", "space_group": "C2/m", "share_of_atoms": 0.667, "formation_energy_eV_per_atom": -1.547, "structure_is_from": "the Materials Project"}, {"formula": "NaFeO2", "space_group": "R-3m", "share_of_atoms": 0.333, "formation_energy_eV_per_atom": -1.797, "structure_is_from": "the Materials Project"}], "energy_above_that_mixture_meV_per_atom": -4}, "notes_on_the_results": {"notes": ["Through its 6 O, Na1 shares edges with 6 Na and 6 Fe, and corners with 6 Na (Na–O–Na 161 to 163°). Through their 6 O, Na2 and Na3 each share edges with 8 Na and 4 Fe, and corners with 2 Na (Na–O–Na 161 to 163°) and 4 Fe. Through its 6 O, Fe shares edges with 9 Na and 3 Fe, and corners with 6 Na.", "The crystal lies 20 meV per atom above another structure of this formula, one from our own calculations in space group C2/c. That structure has a formation energy of −1.655 eV per atom and 10.9 Å³ per atom, and is listed with 24 atoms in its primitive cell. On its own mesh of k-points, that structure's gap is 1.5 eV in r²SCAN+U (a full calculation may find another magnetic order, and a gap that differs by about 1 eV).", "Occupations of the d shells' natural orbitals, out of 1 for each spin, with U = 2.5 eV on Fe: Fe, majority 1.00 × 3, 0.99, 0.71 and minority 0.38, 0.29, 0.19, 0.14 × 2.", "The electrons with a U may settle in several states, and this is the lowest that a search found in this cell.", "The band gap is indirect, from the zone-boundary point k = (0, 0, 0.5) to the zone-boundary point k = (0.5, 0.5, 0.5). The least direct gap lies at a point near k = (0.38, 0.5, 0.42). Here k is in the reciprocal axes of the conventional cell."]}, "run_times": {"relaxation_and_ground_state": ["The learned potential PET-OMat, first guess at the structure, which DFT may not use (12 atoms): 13 s on 4 vCPUs (Intel Xeon).", "r²SCAN+U single point, 10 runs (12 atoms): from 18 s (150 k-points, light settings) to 33 s (80 k-points, spin-polarised) on 4 vCPUs (Intel Xeon), summing to 4.3 min.", "r²SCAN+U single point, 25 runs (spin-polarised): from 5 s (12 atoms, 150 k-points, light settings) to 33 s (12 atoms, 384 k-points) on 16 vCPUs, summing to 6.4 min.", "r²SCAN+U search for the lowest filling of the orbitals, 2 runs (12 atoms, 3×3×3 k-mesh, spin-polarised, light settings): 22 to 48 s each on 4 vCPUs (Intel Xeon).", "r²SCAN+U relaxation, 2 runs (12 atoms, spin-polarised): 13 s (140 k-points, 7 steps) and 21 s (80 k-points, 6 steps) on 16 vCPUs.", "r²SCAN+U single point with band energies, 2 runs (12 atoms, 7×7×7 k-mesh, spin-polarised): 15 s (bands at 59 k-points) and 1.8 min (bands at 260 k-points) on 16 vCPUs.", "Together these used 2.8 vCPU-hours."]}}